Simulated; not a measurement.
{"formula": "Ti3IrGa2", "space_group": "C2/c", "property": "orbital make-up of the electronic states", "method": {"name": "r²SCAN, with Löwdin's projections of the states", "program": "our DFT code", "known_error": "In our tests on 61 crystals, our DFT code and VASP agreed within 0.05 eV on a centre and 1 point on a share nine times in ten, but another choice of orbitals often changes a share by 10 to 60% of itself, and typically moves a centre by 0.1 eV, or by 0.3 for an early metal's d and 0.7 for a metal's p."}, "notes": ["Our DFT code projects the states on free atoms' orbitals, made orthogonal by Löwdin's method, and our own script averages over energy, so counts and shares are approximate.", "A shell's centre is the mean energy of the middle 80% of its filled states, over all its element's atoms, and its marks are the means around their 10% and 90% points. Its count includes its share of the bonds, so a formally empty shell has one too.", "Energies are from the Fermi level, and states are counted down to −12 eV, or −17 for Ti 3d, Ga 4s and Ga 4p. A shell may have gaps between its marks, so its centre is a mean and needn't be a level. Weight in a distant band can pull a mark far out, and the centre too.", "Densities of states are of both spins, and are converged to about 5%, except beside narrow peaks and in dips. Those at the Fermi level are averaged over about 0.1 eV, so beside a steep edge they take in its tail.", "The rest of the states lies in shells that aren't named, such as most elements' outer s, or in no orbital, as between the atoms. Most metals' empty p shells aren't projected on, so their neighbours' counts and shares take in part of that weight.", "These states are calculated without spin–orbit coupling, which would split Ir 5d."], "structure": {"cell": {"a": 13.585, "b": 5.343, "c": 5.257, "beta": 104.65}, "sites": [["Ti", "4e", 0, 0.1394, 0.25], ["Ti", "8f", 0.1658, 0.3813, 0.5789], ["Ir", "4e", 0, 0.6335, 0.25], ["Ga", "8f", 0.1641, 0.1213, 0.036]], "relaxed_in": "r²SCAN", "starting_structure": "a calculated one from the Alexandria database"}, "values": {"filled_shells": {"Ti 3d": {"electrons_per_atom": 2.9, "centre_eV": -1.99, "lower_mark_eV": -5.0, "upper_mark_eV": -0.3}, "Ir 5d": {"electrons_per_atom": 7.9, "centre_eV": -3.59, "lower_mark_eV": -4.9, "upper_mark_eV": -1.9}, "Ga 4s": {"electrons_per_atom": 1.2, "centre_eV": -7.12, "lower_mark_eV": -9.4, "upper_mark_eV": -2.8}, "Ga 4p": {"electrons_per_atom": 2.5, "centre_eV": -3.35, "lower_mark_eV": -7.2, "upper_mark_eV": -1.0}}, "states_at_the_fermi_level_per_eV_per_atom": 0.7, "mean_states_per_eV_per_atom_in_ranges_from_the_fermi_level": {"−1.5 to 0 eV": 0.65, "−0.3 to 0 eV": 0.54, "0 to 0.3 eV": 0.82, "0 to 1.5 eV": 1.07}, "shares_at_the_fermi_level_percent": {"Ti 3d": 77, "Ir 5d": 10, "Ga 4p": 7, "Ga 4s": 1, "the rest": 4}, "states_at_the_fermi_level_per_eV_per_atom_of_its_element": {"Ti 3d": 1.08, "Ir 5d": 0.43, "Ga 4s": 0.022, "Ga 4p": 0.15}}, "ground_state": {"method": "r²SCAN", "program": "our DFT code", "energy_above_hull_meV_per_atom": 73, "magnetic_order": "none"}, "notes_on_the_results": {"notes": ["Within 1.5 eV of the Fermi level the density of states, per eV and atom and averaged over about 0.1 eV, is highest (1.32) at +1.25 eV. Within 1.5 eV of the Fermi level it is lowest (0.45) at −0.25 eV."]}, "run_times": {"this_property": ["Our DFT code, r²SCAN single point with density of states (12 atoms, 7×7×7 k-mesh, 13×13×13 k-mesh for the density of states): 87 s on 16 vCPUs (Intel Xeon)."]}}